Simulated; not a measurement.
{"formula": "MoNi6Cu", "space_group": "P4/mmm", "property": "Bader charges", "method": {"name": "r²SCAN, with Bader's analysis of the density", "program": "our DFT code", "known_error": "In our tests on over 100 crystals, our DFT code's and VASP's mean charges of an element differed by 0.01 e in the median, and by about 0.3 e at most, in perchlorates, where our DFT code's match a calculation with all the electrons."}, "notes": ["Sites are numbered by element in the order of the structure's list, and are given only where an element's atoms differ by 0.05 e or more.", "A Bader charge is not an oxidation state: in a salt it's usually smaller, and in an alloy it also counts how the atoms share the space.", "Our own script averages the atoms' charges, and gives any maximum of the density on a bond between two like atoms of a non-metal or metalloid to those atoms.", "Electrons between the atoms, as in an electride, count as an atom's unless the density has a maximum there."], "caution": "The crystal's structure or ground state is in some doubt; see the notes after the results.", "structure": {"cell": {"a": 3.569, "c": 6.973}, "sites": [["Mo", "1a", 0, 0, 0], ["Ni", "1c", 0.5, 0.5, 0], ["Ni", "1d", 0.5, 0.5, 0.5], ["Ni", "4i", 0, 0.5, 0.2516], ["Cu", "1b", 0, 0, 0.5]], "relaxed_in": "r²SCAN", "starting_structure": "a calculated one from the Alexandria database"}, "values": {"mean_charges_e": {"Mo": 0.81, "Ni": -0.14, "Cu": 0.02}, "charges_of_unlike_sites_e": {"Ni1": -0.24, "Ni2": -0.03, "Ni3": -0.14}, "mean_basin_volumes_Å3": {"Mo": 12.5, "Ni": 10.9, "Cu": 10.8}}, "ground_state": {"method": "r²SCAN", "program": "our DFT code", "energy_above_hull_meV_per_atom": 20, "magnetic_order": "ferromagnetic", "kind_of_order_is_decided_in_this_method": false}, "notes_on_the_results": {"notes": ["The remaining notes are on the crystal's structure and ground state.", "The magnetic order is undecided, since the lowest states are too close to rank with confidence. DFT often gives a metal weak moments that the real one lacks, so this one's may not be real."]}, "run_times": {"this_property": ["Our DFT code, r²SCAN single point with Bader charges (8 atoms, 1,024 k-points, spin-polarised): 1.7 min on 4 vCPUs (AMD EPYC)."]}}